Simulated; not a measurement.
{"formula": "SrMg7Ag5", "space_group": "Imm2", "property": "electric field gradients and quadrupole couplings", "method": {"name": "r²SCAN", "program": "dft", "known_error": "In our tests on 74 crystals, 83 quadrupole couplings of various elements lay typically 10% from the measured ones, and within 25% four times in five, though small ones can be far off."}, "notes": ["The gradients are for atoms at rest. Vzz is the tensor's principal value of largest size. A coupling is the size of eQVzz/h, for the isotope's tabulated quadrupole moment Q (Stone, IAEA, INDC(NDS)-0833, 2021). A site's number counts its element's sites in the structure's order."], "caution": "Some of these results are doubtful; see the notes after them.", "structure": {"cell": {"a": 5.654, "b": 9.897, "c": 9.788}, "sites": [["Sr", "2a", 0, 0, 0], ["Mg", "2a", 0, 0, 0.3393], ["Mg", "2a", 0, 0, 0.6455], ["Mg", "2b", 0, 0.5, 0.2657], ["Mg", "4d", 0, 0.2874, 0.4978], ["Mg", "4d", 0, 0.3492, 0.9813], ["Ag", "2b", 0, 0.5, 0.7127], ["Ag", "8e", 0.2487, 0.2542, 0.2432]], "relaxed_in": "r²SCAN", "starting_structure": "a calculated one from the Alexandria database"}, "values": {"sites": {"Sr": {"Vzz_1e21_V_per_m2": null}, "Mg1": {"Vzz_1e21_V_per_m2": 0.87, "asymmetry": 0.67, "Vzz_axis": "along c (along its bonds to Mg and Sr)", "isotope": "25Mg", "quadrupole_coupling_size_MHz": 4.19, "highest_NQR_line_MHz": 1.17}, "Mg2": {"Vzz_1e21_V_per_m2": -0.8, "asymmetry": 0.87, "Vzz_axis": "along b", "isotope": "25Mg", "quadrupole_coupling_size_MHz": 3.83, "highest_NQR_line_MHz": 1.03}, "Mg3": {"Vzz_1e21_V_per_m2": -1.28, "asymmetry": 0.72, "Vzz_axis": "along b", "isotope": "25Mg", "quadrupole_coupling_size_MHz": 6.14, "highest_NQR_line_MHz": 1.7}, "Mg4": {"Vzz_1e21_V_per_m2": -1.22, "asymmetry": 0.38, "Vzz_axis": "along c", "isotope": "25Mg", "quadrupole_coupling_size_MHz": 5.87, "highest_NQR_line_MHz": 1.72}, "Mg5": {"Vzz_1e21_V_per_m2": -0.65, "asymmetry": 0.46, "Vzz_axis": "along c", "isotope": "25Mg", "quadrupole_coupling_size_MHz": 3.14, "highest_NQR_line_MHz": 0.908}, "Ag1": {"Vzz_1e21_V_per_m2": -6.51, "asymmetry": 0.18}, "Ag2": {"Vzz_1e21_V_per_m2": -4.31, "asymmetry": 0.83}}}, "ground_state": {"method": "r²SCAN", "program": "dft", "energy_above_hull_meV_per_atom": 41, "magnetic_order": "none"}, "notes_on_the_results": {"notes": ["In 10²¹ V/m², Vzz comes out as +0.6 (asymmetry 0.89) at Sr. That isn't given as a value, since it changes much with the k-points.", "At Mg1, a coarser mesh of k-points changes the gradient by 6%.", "At Mg2, a coarser mesh of k-points changes the gradient by 8%.", "At Mg3, a coarser mesh of k-points changes the gradient by 6%.", "At Mg4, a coarser mesh of k-points changes the gradient by 6%.", "At Mg5, a coarser mesh of k-points changes the gradient by 9%.", "At Ag1 and Ag2, a coarser mesh of k-points may change the gradient by up to a quarter, or by 0.04 × 10²¹ V/m² where it is small.", "Where the asymmetry is near 1, Vzz's sign and axis say little."]}, "run_times": {"this_property": ["r²SCAN single point with electric field gradients, 2 runs (13 atoms): 9 s (320 k-points) and 35 s (768 k-points) on 16 vCPUs."]}}